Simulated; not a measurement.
{"material": "amorphous Ge₁₉As₁₄Se₃₄.₈Te₃₂.₂", "family": "chalcogenide glasses", "design": {"Ge": 19, "As": 14, "Sb": 0, "Si": 0, "Ga": 0, "chalcogens": {"Se": 52, "Te": 48}}, "nominal_atomic_percent": {"Ge": 19, "As": 14, "Se": 34.84, "Te": 32.16}, "method": "A learned potential (a NEP fitted to r²SCAN-D3) cooled 16 melts of about 400 atoms from 1400 K at 0.5 K/ps in LAMMPS. The melts were cooled under 0.1 GPa, which was then released. The densities and neighbours are the potential's, at 300 K, over the 16 that stayed amorphous. The mean coordination counts an atom's neighbours, which lie within 1.18 times the sum of the covalent radii. The neighbours are counted in the same way. The rest are means over small cells, which the potential quenched faster. r²SCAN-D3 in the DFT code relaxed the atoms without spin, in a cell whose volume the potential had set, and HSE06 was run on the result. A gap lies between a cell's highest filled and lowest empty levels at Γ. The gap without tail states leaves about four orbitals per hundred atoms out of each band. The formation energy is from the elements' crystals, with no correction. The quench is many orders of magnitude faster than any real melt's, and the glass has no hydrogen or pores, so a deposited film may be denser or lighter. This composition may crystallise or unmix when it is really melted. In tests r²SCAN-D3 lowered the potential's resting cells by 20 to 75 meV/atom, so the potential's structures are approximate.", "check_against_measurements": {"summary": "This method's density was compared with 44 bulk chalcogenide glasses. It was 5% low on average and 12% low at worst, and a change between any two was off by 4.4% (root mean square). Between like glasses of one series it did no better than keeping the volume of an atom constant. The error follows the composition, for a reason that is unchecked. Ge–As–Se glasses with at most 25% Ge and at least 60% Se were 6 to 10% too light and GeS₂ 12%, while selenides with 33 to 40% Ge were within 2%, glasses with Ga within about 3%, and tellurides 0 to 5% too light. The number density is the same quantity over the known mean mass, so it has the same errors. No deposited film was compared, and nor was any gap, formation energy or coordination number.", "properties": {"density": {"bar": "met", "least_change_taken_as_resolved": "13%"}, "number density": {"bar": "met", "least_change_taken_as_resolved": "13%"}}}, "density_g_per_cm3": {"mean": 4.661, "standard_error": 0.009}, "atoms_per_nm3": {"mean": 30.235, "standard_error": 0.062}, "mean_coordination": {"mean": 2.562, "standard_error": 0.004}, "formation_energy_ev_per_atom": {"mean": -0.032, "standard_error": 0.006}, "r2scan_gap_ev": {"mean": 0.718, "standard_error": 0.051}, "r2scan_gap_without_tail_states_ev": {"mean": 1.25, "standard_error": 0.026}, "hse06_gap_ev": {"mean": 1.079, "standard_error": 0.061}, "hse06_gap_without_tail_states_ev": {"mean": 1.683, "standard_error": 0.029}, "each_glass_density_g_per_cm3": [4.646, 4.668, 4.667, 4.616, 4.721, 4.591, 4.61, 4.713, 4.662, 4.644, 4.664, 4.713, 4.667, 4.681, 4.637, 4.677], "neighbours": {"As": {"As": {"number": 0.413, "distance_angstrom": 2.529}, "Ge": {"number": 0.23, "distance_angstrom": 2.498}, "Se": {"number": 1.146, "distance_angstrom": 2.431}, "Te": {"number": 1.218, "distance_angstrom": 2.67}}, "Ge": {"As": {"number": 0.169, "distance_angstrom": 2.498}, "Ge": {"number": 0.043, "distance_angstrom": 2.488}, "Se": {"number": 2.643, "distance_angstrom": 2.397}, "Te": {"number": 1.12, "distance_angstrom": 2.634}}, "Se": {"As": {"number": 0.461, "distance_angstrom": 2.431}, "Ge": {"number": 1.441, "distance_angstrom": 2.397}, "Se": {"number": 0.003, "distance_angstrom": 2.358}, "Te": {"number": 0.11, "distance_angstrom": 2.584}}, "Te": {"As": {"number": 0.53, "distance_angstrom": 2.67}, "Ge": {"number": 0.662, "distance_angstrom": 2.634}, "Se": {"number": 0.12, "distance_angstrom": 2.584}, "Te": {"number": 0.813, "distance_angstrom": 2.828}}}, "small_cells": {"asked": 6, "relaxed": 6, "with_hse06": 6, "whose_relaxation_ended_early": 0, "with_crystalline_order": 0}, "run_times": ["a learned potential's quench at 0.5 K/ps in LAMMPS, 4 melts to a run, 4 runs (399 to 401 atoms): 6,131 to 7,437 s each on 4 vCPUs (AMD EPYC).", "a learned potential's quench of 6 small cells in LAMMPS (81 atoms): 298 s on 4 vCPUs (AMD EPYC).", "r²SCAN-D3 relaxation, 6 runs (77 to 81 atoms): 130 to 451 s each on 16 vCPUs (AMD EPYC, Intel Xeon).", "r²SCAN-D3 single point, 6 runs (77 to 81 atoms): 10 to 27 s each on 16 vCPUs (AMD EPYC, Intel Xeon).", "HSE06 single point, 6 runs (77 to 81 atoms): 28 to 86 s each on 16 vCPUs (AMD EPYC, Intel Xeon)."]}